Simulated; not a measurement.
{"formula": "ZnO", "space_group": "P6_3mc", "property": "the elastic constants, and the bulk, shear and Young's moduli", "method": {"name": "small strains, starting from the crystal as relaxed in revPBE+D3", "program": "our DFT code", "run_in": "revPBE+D3", "as_run": ["Our DFT code strained the relaxed crystal, in revPBE+D3."], "in_general": "The cell is strained slightly along each independent direction, its atoms are relaxed, and the elastic constants are read from the stresses, in the ground state's own method and magnetic order. The moduli are Hill's means for a dense polycrystal at 0 K. They say how a perfect crystal gives at first, and nothing of when it yields or breaks. Our DFT code, VASP or ABINIT gives the forces and stresses, and our own scripts fit the constants to them. Outside our DFT code they also relax the atoms, and they correct VASP's stress for its cutoff."}, "notes": ["Our DFT code strained the relaxed crystal, in revPBE+D3."], "structure": {"cell": {"a": 3.256, "c": 5.262}, "sites": [["Zn", "2b", "1/3", "2/3", 0], ["O", "2b", "1/3", "2/3", 0.3787]], "relaxed_in": "revPBE+D3", "starting_structure": "a measured one from the Crystallography Open Database"}, "values": {"bulk_modulus_in_GPa": 133, "shear_modulus_in_GPa": 37, "Young's_modulus_in_GPa": 101}, "notes_on_the_results": {"notes": ["Elastic constants in GPa (atoms relaxed under strains of about 1%, x along a and y in the plane of a and b): C₁₁ = 185, C₁₂ = 114, C₁₃ = 99.7, C₃₃ = 200, C₄₄ = 32.7.", "A polycrystal, by Hill's mean: bulk modulus 133 GPa, shear modulus 36.8 GPa, Young's modulus 101 GPa, Poisson's ratio 0.37."]}, "run_times": {"this_calculation": ["Our DFT code, revPBE+D3 relaxation in a fixed cell for the elastic constants, 4 runs (4 atoms, 1,352 k-points, 4 steps): 15 to 50 s each on 4 vCPUs (Intel Xeon), summing to 2.2 min."]}}